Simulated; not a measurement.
{"formula": "Ba2CaPt4In3", "space_group": "P-4m2", "property": "orbital make-up of the electronic states", "method": {"name": "r²SCAN, with Löwdin's projections of the states", "program": "our DFT code", "known_error": "In our tests on 61 crystals, our DFT code and VASP agreed within 0.05 eV on a centre and 1 point on a share nine times in ten, but another choice of orbitals often changes a share by 10 to 60% of itself, and typically moves a centre by 0.1 eV, or by 0.3 for an early metal's d and 0.7 for a metal's p."}, "notes": ["Our DFT code projects the states on free atoms' orbitals, made orthogonal by Löwdin's method, and our own script averages over energy, so counts and shares are approximate.", "A shell's centre is the mean energy of the middle 80% of its filled states, over all its element's atoms, and its marks are the means around their 10% and 90% points. Its count includes its share of the bonds, so a formally empty shell has one too.", "Energies are from the Fermi level, and states are counted down to −12 eV, or −17 for Ba 5p, In 5s and In 5p. A shell may have gaps between its marks, so its centre is a mean and needn't be a level. Weight in a distant band can pull a mark far out, and the centre too.", "Densities of states are of both spins, and are converged to about 5%, except beside narrow peaks and in dips. Those at the Fermi level are averaged over about 0.1 eV, so beside a steep edge they take in its tail.", "The rest of the states lies in shells that aren't named, such as most elements' outer s, or in no orbital, as between the atoms. Most metals' empty p shells aren't projected on, so their neighbours' counts and shares take in part of that weight.", "The empty d shells of Ba and Ca are projected on for the shares, and not for the counts.", "The d shells of Ba and Ca are wide enough to take in part of the neighbours' states, so their weight at the Fermi level can be too high.", "These states are calculated without spin–orbit coupling, which would split Ba 5p, In 5p and Pt 5d."], "values": {"filled_shells": {"Ba 5p": {"electrons_per_atom": 6.0, "centre_eV": -13.77, "lower_mark_eV": -13.9, "upper_mark_eV": -13.4}, "Pt 5d": {"electrons_per_atom": 9.3, "centre_eV": -2.94, "lower_mark_eV": -3.9, "upper_mark_eV": -2.0}, "In 5s": {"electrons_per_atom": 1.4, "centre_eV": -5.72, "lower_mark_eV": -7.4, "upper_mark_eV": -1.3}, "In 5p": {"electrons_per_atom": 2.3, "centre_eV": -2.81, "lower_mark_eV": -5.8, "upper_mark_eV": -0.3}}, "states_at_the_fermi_level_per_eV_per_atom": 0.55, "mean_states_per_eV_per_atom_in_ranges_from_the_fermi_level": {"−1.5 to 0 eV": 0.38, "−0.3 to 0 eV": 0.53, "0 to 0.3 eV": 0.55, "0 to 1.5 eV": 0.58}, "shares_at_the_fermi_level_percent": {"In 5p": 33, "Ba 5d": 19, "Pt 5d": 18, "Ca 3d": 6, "In 5s": 5, "the rest": 18}, "states_at_the_fermi_level_per_eV_per_atom_of_its_element": {"Ba 5d": 0.53, "Ca 3d": 0.32, "Pt 5d": 0.25, "In 5s": 0.098, "In 5p": 0.6}}, "structure": {"cell": {"a": 4.765, "c": 11.16}, "sites": [["Ba", "2g", 0, 0.5, 0.2708], ["Ca", "1a", 0, 0, 0], ["Pt", "1c", 0.5, 0.5, 0.5], ["Pt", "1d", 0, 0, 0.5], ["Pt", "2g", 0, 0.5, 0.8587], ["In", "1b", 0.5, 0.5, 0], ["In", "2g", 0, 0.5, 0.6141]], "relaxed_in": "r²SCAN", "starting_structure": "a calculated one from the Alexandria database"}, "ground_state": {"method": "r²SCAN", "program": "our DFT code", "energy_above_hull_meV_per_atom": 62, "magnetic_order": "none"}, "notes_on_the_results": {"notes": ["Within 1.5 eV of the Fermi level the density of states, per eV and atom and averaged over about 0.1 eV, is highest (0.66) at +0.50 eV. Within 1.5 eV of the Fermi level it is lowest (0.26) at the lower end of that range."]}, "run_times": {"this_property": ["Our DFT code, r²SCAN single point with density of states, 2 runs (10 atoms, 256 k-points, 1,176-point k-mesh for the density of states): 50 to 52 s each on 16 vCPUs (AMD EPYC).", "Of these, the runs added for the analysis of the shells (methods run: r²SCAN) used 14 vCPU-minutes.", "Of these, the runs added for the analysis of the Fermi level (methods run: r²SCAN) used 13 vCPU-minutes.", "A calculation may also rest on runs that weren't added for it."]}}